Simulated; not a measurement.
{"formula": "CaMgB14", "space_group": "Imma", "property": "point defect", "of": {"defect": "interstitial H"}, "method": {"name": "HSE06 supercell at one k-point, with the atoms held where r²SCAN left them after a search in PBEsol, and corrected for its size", "program": "VASP 6.6.1, with our DFT code for the band gap and the permittivities, and pydefect 0.10.1 for the correction", "known_error": "Hydrogen's levels were 0.09 eV from measured ones on average in eight semiconductors."}, "notes": ["Charges from +1 to −1 were calculated, in a supercell of 128 atoms whose images lie 10.2 Å apart. There, at one mean-value k-point, away from Γ, VASP relaxed twelve defect structures with PBEsol, and then, with r²SCAN, the best at each charge that the defect held. A relaxation stops, often at its first step in the second functional, once it is predicted to gain under 4 meV more in the first or 8 meV in the second, and that gain is counted. One that runs out of steps may have up to 50 meV left. The size correction (after Kumagai and Oba) uses a static permittivity of 11.5 to 12.6 by axis.", "Only its likeliest places were calculated, so a lower one may have been missed. Only the nearest neighbours are listed, so longer bonds may be left out.", "A shallow level's depth isn't the hybrid's own, since the model takes its mass and permittivity from the study in r²SCAN.", "The remaining notes are on the crystal's structure and ground state.", "The gap in r²SCAN is typically 20 to 30% too narrow, by our tests."], "caution": "Some of these results are doubtful; see the notes after them.", "values": {"host_band_gap_eV": 1.77, "stable_charges": [1, 0], "transition_levels": [{"charges": "+1/0", "above_valence_band_eV": 1.74, "below_conduction_band_eV": 0.03, "kind": "shallow donor"}]}, "structure": {"cell": {"a": 5.929, "b": 10.632, "c": 8.256}, "sites": [["Ca", "4e", 0, 0.25, 0.6395], ["Mg", "4c", 0.25, 0.25, 0.25], ["B", "8h", 0, 0.0829, 0.1716], ["B", "8h", 0, 0.1374, 0.3763], ["B", "8h", 0, 0.1654, 0.973], ["B", "16j", 0.158, 0.0599, 0.8392], ["B", "16j", 0.2482, 0.0772, 0.0455]], "relaxed_in": "r²SCAN", "starting_structure": "a calculated one from the Alexandria database"}, "ground_state": {"method": "r²SCAN", "program": "our DFT code", "energy_above_hull_meV_per_atom": 22, "magnetic_order": "none"}, "notes_on_the_results": {"notes": ["VASP then ran HSE06 on two of the defect's structures and on the perfect cell, with the atoms held. Those are the states that were stable in r²SCAN or might become so, and the hybrid hasn't tested any other charge. The valence-band top is the perfect cell's highest level, moved by r²SCAN's step from its k-point to the true top, and the gap of 1.8 eV is HSE06's by our DFT code.", "As the Fermi level rises through the gap, the defect's charge goes from +1 to 0. (+1/0) is shallow: no deeper state of its electron was found, and a hydrogen-like model with a calculated band mass of 0.34 free-electron masses binds it by roughly 0.032 eV. No negative state was found to be stable in the gap.", "Counting from the valence-band top, the study from r²SCAN's energies, in the same gap, has (+1/0) shallow, about 0.032 eV from the conduction-band bottom by a hydrogen-like model.", "At a charge of +1, it has 2 B at 1.38 Å.", "In HSE06 some of the charge is in a band at a charge of 0, so that state is left out.", "These further numbers aren't settled. A state at a charge of 0 isn't counted, since some of the charge is in a band. If it is counted, then by HSE06's own states, at +1 and 0, (+1/0) lies 0.40 eV inside the conduction band. The energy of so spread an electron depends on the cell. At its one k-point, the perfect crystal's lowest empty level lies 0.76 eV above the conduction-band bottom, and the electron gains up to 0.13 eV by exchange with itself."]}, "run_times": {"this_property": ["Our DFT code, r²SCAN single point (32 atoms, 45 k-points): 6 s on 4 vCPUs (AMD EPYC).", "Our DFT code, HSE06 single point with band energies (32 atoms, 75 k-points, bands at 5 k-points): 2.4 min on 16 vCPUs (AMD EPYC).", "Our DFT code, r²SCAN single point with band energies (32 atoms, 75 k-points, bands at 4 k-points): 9 s on 4 vCPUs (AMD EPYC).", "Our DFT code, r²SCAN DFPT Γ-point phonons, permittivity and Born charges with their ground state (32 atoms, 72 k-points, further k-points of its own for the field's response): 73 s on 16 vCPUs (AMD EPYC).", "pydefect, finite-size charge corrections, 13 runs: 2 to 4 s each on 4 vCPUs (AMD EPYC), summing to 39 s.", "Its runs, timed or not, include those on the perfect crystal, and the semilocal search for the defect's structures."]}}